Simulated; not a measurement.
{"material": "P4/mmm FePt(100) on I4/mcm W₂B(101)", "family": "joints between two conductors", "design": {"substrate": "W2B", "film": "FePt", "fit": 1}, "method": "One abrupt interface between two stoichiometric slabs in vacuum, at 0 K, with the film strained to the substrate. Indices are on the axes of each space group's standard setting. Each crystal was relaxed beforehand in r²SCAN+rVV10 in VASP. The learned potential PET-MAD ranked its faces and endings, and with D3 chose the arrangement, and but for magnetic metals and some other magnets set the film's thinning and inner displacements and each slab's far face, which DFT holds as they are. r²SCAN+rVV10 in our DFT code (PAW, 480 eV, dipole correction) relaxed up to 6 Å on each side of the interface, and the same atoms of each slab alone, for up to three pairs of endings. The values are those of the pair with the highest work of separation less the cost of its two cuts, which is the potential's less what the bare slabs gain in DFT.", "check_against_measurements": {"summary": "The works were compared with published values for 30 pairs. The 6 pairs of solid elements, whose values rest on estimated surface energies, were 0.27 J/m² off (root mean square), but the 24 of a metal on a carbide, nitride or boride, mostly measured as liquid drops and then raised by 28% (the median by which the solid metals' calculated surface energies exceed their liquids' measured surface tensions), were 1.3 J/m² too high on average, and their differences hardly beat predicting none (1.15 against 1.26 J/m²). The work functions of 41 faces, nearly all of elements, were 0.31 eV off, and 0.11 eV too low on average. Works between other compounds, and the distance, are unchecked. About a fifth of the library was added after this comparison: most of its magnets, ordered alloys and semimetals, every crystal of over 24 atoms, and those with Pr, Nd or a noble gas.", "properties": {"work of separation": {"bar": "missed, with an error in a change of 1.18 J/m², against a bar of 0.45 and 1.44 for predicting no change", "least_change_taken_as_resolved": "1.45 J/m²"}, "contact potential": {"bar": "missed, with an error in a change of 0.41 eV, against a bar of 0.30 and 0.82 for predicting no change", "least_change_taken_as_resolved": "0.45 eV"}}}, "warnings": ["Nothing tests how far the two crystals would react in time, or whether this interface could be grown. Other faces, endings or oxygen contents can give very different values."], "substrate": {"formula": "W2B", "space_group": "I4/mcm", "lattice_lengths_A": [5.542, 5.542, 4.753], "face": "(101)", "cells_in_the_ending": 1, "outer_planes_before_relaxing": "WB, W at 0.6 Å, WB at 1.9 Å, W at 2.4 Å", "on_the_relaxed_bare_face": "each element's outermost atom lies at a depth of 0.0 Å for W and 0.0 Å for B", "bare_work_function_eV": 4.44}, "film": {"formula": "FePt", "space_group": "P4/mmm", "lattice_lengths_A": [2.727, 2.727, 3.709], "face": "(100)", "cells_in_the_ending": 1, "outer_planes_before_relaxing": "Pt, Fe at 1.4 Å, Pt at 2.7 Å", "on_the_relaxed_bare_face": "each element's outermost atom lies at a depth of 0.0 Å for Pt and 1.3 Å for Fe", "note": "The lattice lengths are the unstrained crystal's, and the bare levels the strained film's.", "bare_work_function_eV": 4.73}, "fit": "2 cells of FePt(100) on 1 of W₂B(101), with [01-1] along [1-1-1], in 20.2 Å² and 41 atoms; the film is strained by +1.6% and −1.6% in the plane and +0.0% along its normal", "values": {"work_of_separation_J_per_m2": 5.74, "shortest_distance_across_A": 2.14, "contact_potential_eV": 0.29}, "standard_errors": {"work_of_separation_J_per_m2": 0.22, "contact_potential_eV": 0.39, "shortest_distance_across_A": 0.03}, "definitions": {"work_of_separation_J_per_m2": "The energy to part the interface into two relaxed slabs, with the film still strained.", "shortest_distance_across_A": "The shortest distance between an atom of the substrate and one of the film.", "contact_potential_eV": "The film's work function less the substrate's, on the bare faces that join.", "standard_errors": "Rough allowances for tied endings, a field in a slab, charge in r²SCAN's bands or a semimetal's gap on the k-mesh. They aren't statistical, and leave out the method's own error."}, "search": ["the learned potential PET-MAD, with D3's dispersion, relaxed 32 placings of 2 pairs of endings, and has a work of separation of 6.10 J/m² for this one", "W₂B ends, before relaxing and in one cell of its face, in WB, W at 0.6 Å, WB at 1.9 Å, W at 2.4 Å", "FePt ends, before relaxing and in one cell of its face, in Pt, Fe at 1.4 Å, Pt at 2.7 Å", "FePt's (100) is (110) on the fcc-like axes that are often used for it", "the potential has no spin, and was given Cr in place of Fe", "in the search, ferromagnetic FePt kept its bulk's structure throughout"], "other_endings": ["in the same DFT with FePt ending in Fe, Pt at 1.4 Å, Fe at 2.7 Å, which ranks 0.17 J/m² behind: contact potential −0.50 eV and work of separation 5.30 J/m², with a bare work function of 3.94 eV for FePt and Fe–B nearest across (its joined cell's furthest atom, of Fe, moved 0.28 Å)", "another pair of endings ties with the first, in this ranking or in the potential's alone, so its values could have come first"], "bonding": "shortest distance across 2.14 Å (Pt–B, the film's atom first); contacts within 1.17 times their covalent radii and 0.7 Å of both atoms' shortest: Pt–B 4.9 per nm² at 2.14 Å, Pt–W 39.5 per nm² at 2.72–3.38 Å, Fe–W 9.9 per nm² at 2.91–3.42 Å", "structure": {"cell_A": [[4.583, 0.0, 0.0], [1.233, 4.414, 0.0], [0.0, 0.0, 38.4]], "symbols": "W B W W B W W B W W B W W B W W B W W B W Fe Pt Fe Pt Fe Pt Fe Pt Fe Pt Fe Pt Fe Pt Fe Pt Fe Pt Fe Pt", "substrate_atoms": 21, "positions_from_the_learned_potential_A": [[2.28, 3.91, 6.71], [2.12, 1.62, 6.82], [4.45, 2.15, 7.11], [3.22, 0.12, 8.26], [0.93, 0.75, 8.69], [2.09, 2.78, 8.95], [4.36, 2.15, 10.16], [5.51, 4.2, 10.44], [2.01, 0.35, 10.73], [2.02, 2.72, 11.96], [4.31, 3.27, 12.25], [4.23, 0.92, 12.54], [1.93, 0.32, 13.77], [3.14, 2.41, 13.99], [0.83, 2.92, 14.35], [4.11, 0.88, 15.52], [1.79, 1.38, 15.93], [3.07, 3.44, 16.16], [5.38, 2.91, 17.42], [0.75, 0.59, 17.35], [2.96, 1.01, 17.92], [2.91, 0.98, 31.69], [3.52, 3.19, 30.32], [2.91, 0.98, 28.96], [3.52, 3.19, 27.6], [2.91, 0.98, 26.23], [3.52, 3.19, 24.87], [2.91, 0.98, 23.51], [3.52, 3.19, 22.14], [2.91, 0.98, 20.78], [3.52, 3.19, 19.42], [1.23, 3.19, 31.69], [0.62, 0.98, 30.32], [1.23, 3.19, 28.96], [0.62, 0.98, 27.6], [1.23, 3.19, 26.23], [0.62, 0.98, 24.87], [1.23, 3.19, 23.51], [0.62, 0.98, 22.14], [1.23, 3.19, 20.78], [0.62, 0.98, 19.42]], "relaxed_positions_A": [[2.28, 3.91, 6.71], [2.12, 1.62, 6.82], [4.45, 2.15, 7.11], [3.22, 0.12, 8.26], [0.93, 0.75, 8.69], [2.09, 2.78, 8.95], [4.36, 2.15, 10.16], [5.51, 4.2, 10.44], [2.01, 0.35, 10.73], [2.02, 2.72, 11.96], [4.31, 3.27, 12.25], [4.23, 0.92, 12.54], [1.93, 0.3, 13.77], [3.12, 2.39, 13.99], [0.82, 2.9, 14.36], [4.09, 0.88, 15.53], [1.77, 1.36, 15.95], [3.05, 3.42, 16.15], [5.34, 2.89, 17.42], [0.71, 0.55, 17.38], [2.95, 0.99, 17.93], [2.84, 0.99, 31.69], [3.46, 3.2, 30.33], [2.84, 0.99, 28.97], [3.46, 3.2, 27.6], [2.84, 0.99, 26.24], [3.46, 3.2, 24.88], [2.85, 0.99, 23.52], [3.45, 3.2, 22.15], [2.87, 1.0, 20.84], [3.47, 3.21, 19.41], [1.17, 3.2, 31.69], [0.55, 0.99, 30.33], [1.17, 3.2, 28.97], [0.55, 0.99, 27.6], [1.17, 3.2, 26.24], [0.55, 0.99, 24.88], [1.16, 3.2, 23.52], [0.56, 0.99, 22.16], [1.16, 3.2, 20.8], [0.61, 1.01, 19.47]], "largest_force_eV_per_A": 0.021}, "run_times": ["structure search with the learned potential PET-MAD and D3 (41 atoms): 98 s on 16 vCPUs (AMD EPYC).", "r²SCAN+rVV10 relaxation of a slab in our DFT code, 5 runs (20 to 41 atoms): 73 to 672 s each on 16 vCPUs (Intel Xeon).", "r²SCAN+rVV10 single point of a slab in our DFT code, 5 runs (20 to 41 atoms): 30 to 237 s each on 16 vCPUs (Intel Xeon)."]}